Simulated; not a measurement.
{"fragment": "CH3CH(CH2)CH3", "formula": "C4H9", "abbreviations": {"CH3CH(CH2)CH3": "isobutyl, C4H9"}, "face": "NiAl(100)", "about": "Part of a network of reactions for the thermal atomic layer deposition of NiAl on itself. The slab was cut from the crystal at rev-vdW-DF2's lattice (a = 2.881 Å), and is 8.6 Å thick, with its lowest 57% of atoms held and Al outermost. In rev-vdW-DF2 its surface energy is 26% above that of the lowest face that was tried, (110), at chemical potentials midway between those of the film's equilibria with its two neighbouring solids. In rev-vdW-DF2's tests of this slab with Cl, CO and an adatom, a finer k-mesh than the energies' moved an energy of adsorption by up to 0.02 eV (1.4%), a wider cell (where the site was the same) by 0.007 eV (0.4%), and more held layers by 0.03 eV (1.9%), where the percentages are of those energies' mean size.", "method": "Plane-wave PAW DFT. rev-vdW-DF2 made the structures and vibrations, from starts that learned potentials proposed, and r²SCAN+rVV10, optB88-vdW and RPBE are single points on those structures. optB88-vdW is close kin to rev-vdW-DF2, so their agreement shows little, and RPBE has no dispersion, so it binds large fragments too weakly. A star marks what is adsorbed. Each fragment is alone in its cell on a clean face, where a film that grows is crowded and rough. Energies are electronic, with no zero-point energy unless they say so. The slab is Al48Ni36, with its lowest 48 atoms held, in a cell of 1.00 nm² by 27.5 Å, with a dipole correction. Its k-mesh is 2×2 shifted for structures and 3×3 shifted for energies, which are extrapolated from a Gaussian smearing of 0.2 eV. Each energy had a search for lower electronic states. rev-vdW-DF2's also tested for a magnet, and the other methods have spin only where it found one. Free molecules and solids were relaxed in rev-vdW-DF2 too, in cells and meshes of their own, and each method has one cutoff for them and the slab. Atoms count as bonded within 1.22 times the sum of their covalent radii plus 0.1 Å, and hollows of different stacking aren't told apart. Wavenumbers are with the slab held still, so by the reduced mass the stretch of a bond to one of its atoms is too low, by up to about half where that atom is much the lighter.", "search": "The learned potential PET-MAD relaxed 112 starts, which were made by docking it at random sites. It then tried 64 changes to the lowest. Another learned potential relaxed 144 more starts. DFT relaxed 4 of the proposed structures.", "known_errors": ["Against 9 binding energies of H, O and small molecules on Ru, Rh and Ir, derived from measurements, the mean absolute error was 0.33 eV (29% of the mean size) in rev-vdW-DF2, 0.49 (43%) in r²SCAN+rVV10, 0.33 (29%) in optB88-vdW and 0.29 (25%) in RPBE. In rev-vdW-DF2, all of them were too strong. RPBE's error is mostly that of NH₃ and two alkanes, which it binds too weakly or not at all. In rev-vdW-DF2, 7 differences between them of over 0.2 eV (0.61 on average) were 25% off, and 100% had the right sign. So rev-vdW-DF2 missed our pass mark (0.2 eV and 25%, with differences under 50% off and 85% right in sign). Trends between faces are barely tested. No measured case had a halogen, a precursor or a large ligand, or was on Mo or a compound.", "A random 75 early fragments were searched again, about three times as hard and from another seed. In rev-vdW-DF2 that found a state over 0.1 eV lower (3% of a mean formation energy) in 6 of them, by at most 0.8 eV. The larger ones among them had had about 50 to 65 starts on PET-MAD, where later ones have 112."], "formation_energy_eV": {"reaction": "4 CH4(g) → CH3CH(CH2)CH3* + 3.5 H2(g)", "rev-vdW-DF2": 1.48, "r²SCAN+rVV10": 1.72, "optB88-vdW": 1.4, "RPBE": 2.66, "range": "1.26 eV, 69% of their mean size (0.32 eV without RPBE)", "signs": "agree"}, "in_rev-vdW-DF2": {"bonded": "C to 1 Al", "bonds_to_the_slab_Å": {"C1–Al(s)": [2.02]}, "own_bonds_Å": {"C1–C4": 1.53, "C4–H5": 1.15, "C4–C6": 1.53, "C4–C10": 1.53}, "bader_charge_e": -0.81, "bader_charges_e": {"C1": -0.64, "C4": 0.07, "C6": 0.02, "C10": 0.02}, "work_function_eV": {"clean": 4.22, "with_it": 3.95}, "largest_move_of_a_slab_atom_Å": 0.21, "structure_Å": "C1 0.00 0.00 2.23; H2 0.96 0.38 2.62; H3 -0.08 -1.05 2.57; C4 -1.16 0.83 2.79; H5 -1.80 1.23 1.92; C6 -0.69 2.08 3.53; H7 -0.03 2.69 2.90; H8 -0.13 1.79 4.43; H9 -1.54 2.71 3.84; C10 -2.14 0.00 3.62; H11 -3.01 0.60 3.94; H12 -2.52 -0.86 3.04; H13 -1.64 -0.39 4.51; Al(s) 0.15 -0.06 0.21"}, "run_times": ["a search for a fragment's poses with the learned potential PET-MAD (97 atoms): 606 s on 16 vCPUs (AMD EPYC).", "relaxations with a learned potential, and not DFT (97 atoms): 21 s on one shared H100.", "rev-vdW-DF2 relaxation of a slab, 5 runs (84 to 97 atoms): 53 to 376 s each on 16 vCPUs (AMD EPYC, Intel Xeon).", "rev-vdW-DF2 single point on a slab, with a search for lower electronic states, 3 runs (84 to 97 atoms): 37 to 256 s each on 16 vCPUs (AMD EPYC, Intel Xeon).", "r²SCAN+rVV10 single point on a slab, with a search for lower electronic states, 2 runs (84 to 97 atoms): 130 to 310 s each on 16 vCPUs (AMD EPYC, Intel Xeon).", "optB88-vdW single point on a slab, with a search for lower electronic states, 2 runs (84 to 97 atoms): 73 to 74 s each on 16 vCPUs (Intel Xeon).", "RPBE single point on a slab, with a search for lower electronic states, 2 runs (84 to 97 atoms): 44 to 49 s each on 16 vCPUs (Intel Xeon).", "rev-vdW-DF2 force constants of an adsorbate by finite differences in the DFT code, 3 runs (97 atoms): 402 to 579 s each on 16 vCPUs (AMD EPYC, Intel Xeon)."]}